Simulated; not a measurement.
{"formula": "Fe3AuN", "space_group": "Pm-3m", "property": "Mössbauer parameters", "of": {"nucleus": "197Au"}, "method": {"name": "r²SCAN", "program": "dft", "known_error": "In our tests on ten salts, and no alloy, its splittings missed the measured ones by 0.4 mm/s on average, and by as much where they were small."}, "notes": ["The parameters are for atoms at rest. They are calculated with harder PAW data than usual. Velocities are for the γ ray of 77.3 keV.", "The hyperfine field rests on the calculated magnetic order, leaves out its orbital and dipolar parts, which can be as large, and isn't given as a value. It has hardly been tested at this nucleus, and may be several times off.", "The line was fitted to shifts from −1.47 to +2.45 mm/s, so one outside that range may be further off.", "The values leave out spin–orbit coupling.", "The remaining notes are on the crystal's structure and ground state.", "r²SCAN can give a metal moments that are too large, or that the real one lacks, and can choose the wrong order."], "values": {"sites": {"Au": {"isomer_shift_mm_per_s": null, "quadrupole_splitting_mm_per_s": 0, "contact_hyperfine_field_T": null}}}, "structure": {"cell": {"a": 3.881}, "sites": [["Fe", "3c", 0, 0.5, 0.5], ["Au", "1a", 0, 0, 0], ["N", "1b", 0.5, 0.5, 0.5]], "relaxed_in": "r²SCAN", "starting_structure": "a calculated one, made by putting other elements into a structure from the Materials Project or the Crystallography Open Database and relaxing it with the learned potential PET-OMat"}, "ground_state": {"method": "r²SCAN", "program": "dft", "energy_above_hull_meV_per_atom": 0, "magnetic_order": "ferromagnetic"}, "notes_on_the_results": {"notes": ["At Au the isomer shift comes out as +2.85 mm/s.", "At Au the calculation gives a contact hyperfine field of −281.4 T, counted as positive along the crystal's net spin moment.", "By Löwdin's projections, Au's d orbitals hold 9.68 electrons. These counts move charge from anions to cations, so they compare only between sites with like neighbours, and to about 0.03 electron.", "The isomer shift is against a source in Pt, from the density at the nucleus by a straight line that is fitted to the measured shifts of 12 sites. It misses those by nearly a fifth of their range, so the shift isn't given as a value."]}, "run_times": {"this_property": ["r²SCAN single point with electric field gradients, 2 runs (5 atoms, spin-polarised, 800 eV cutoff): 71 s (3,456 k-points) and 1.9 min (6,912 k-points) on 4 vCPUs (AMD EPYC).", "r²SCAN single point (5 atoms, 1,458 k-points, spin-polarised): 22 s on 4 vCPUs (AMD EPYC).", "Together these used 14 vCPU-minutes."]}}